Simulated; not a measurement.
{"title": "A matched pair for the selective deposition of Mo: MoOF₄, with no inhibitor, on oxidised TiN and on SiO₂", "precursor": "MoOF₄ [tetrafluorooxomolybdenum]", "co-reactant": "H₂ [hydrogen]", "series": ["Selective deposition: MoOF₄ [tetrafluorooxomolybdenum], with no inhibitor, on two surfaces. The first is each member in turn, and the second is amorphous SiO₂ with 4.1 OH per nm²", "Selective deposition: each precursor, with no inhibitor, on two surfaces. The first is TiN(111), with a full layer of O in the places of the next N, and H on one O in three, and the second is amorphous SiO₂ with 4.1 OH per nm²"], "method": "Plane-wave PAW DFT, on periodic slabs. Learned potentials quenched any glass and proposed the poses and paths, and r²SCAN+rVV10 refined the lowest, so it gives the structures, bond lengths and charges. The other functionals' energies are single points on those structures, with hybrids only where the slab has a gap. A lower pose or path may exist, and only a few sorts of first reaction were searched.", "known_errors": "Such calculations failed our test of whether they predict a measured selectivity. A kinetic rule, which we fixed beforehand, turned their energies into a call of growth on one surface, on the other, or with no selectivity. It was right for 22 of 50 published cases (44%), where always saying “no selectivity” is right for 25. Of the 25 selective cases it got 6 and had 3 backwards, and it called 9 of the other 25 selective. Where all the functionals agreed it was right for 19 of 38. On 24 further cases it got 11, as does that same guess. This tests the slabs, the energies and that rule together, and says nothing of any one energy's accuracy. The simpler comparisons of rates that are given here weren't tested themselves, and neither they nor the methods' agreement should be read as a forecast of whether or where a film grows. Each surface is one small, ideal patch, which is taken to stay as it is. A rate is that of the most reactive site that was found, however scarce, so a face with few such sites can seem as reactive as one with many. Steps, grain boundaries, dirt, later reactions, the precursor's decomposition in the gas and the growth of nuclei are left out, so a ratio of first steps' rates isn't a film's selectivity. This method's transition states missed our check against measurements: r²SCAN+rVV10 put 18 of 19, mostly of small molecules on silicon and metals, lower against the gas than experiments do, and was off by 0.38 eV on average (76% of their mean size, or 3.7 decades in a rate at 250 °C), and rev-vdW-DF2 by 0.30 eV (59%). A second check judged r²SCAN+rVV10's mean errors by pass marks that we fixed beforehand. Its measurements are mostly of small molecules, and its desorptions mostly of weakly bound ones, near 200 K. The 55 free-energy barriers to desorption from metals were 22% off, mostly too high, which passes, but is no better than guessing one value for all (rev-vdW-DF2 was 30% off, mostly too low, and misses). Without Au and Ag r²SCAN+rVV10's error is 32%, which would miss. The 31 on bare oxides and graphite were 18% off, which passes (rev-vdW-DF2 was 29% off, and misses). The 20 prefactors of desorption were 1.5 decades off, mostly too high, which only just passes, but is no better than guessing one value for all. The 16 free-energy barriers to a first reaction on metals were 26% off, mostly too low, which misses (rev-vdW-DF2 was 26% off, mostly too low, and misses). The 14 free-energy barriers to a layer's decomposition on metals were 51% off, mostly too high, which misses, and is no better than guessing one value for all (rev-vdW-DF2 was 50% off, and misses). The worst was four times too high, in a perfect layer that left its fragments no free site, and 3 more layers gave no value. The 10 chances that a precursor reacts at a collision were 4.2 decades off, too high in 8, which misses, and is no better than guessing one value for all (rev-vdW-DF2 was 4.0 decades off, too high in 8, and misses). About half of those references are our estimates from the dose that saturates a face, whereas the calculation is for its best site. The 12 chances that H₂ or CH₄ reacts at a collision with a metal were 1.6 decades off, too high in 12, which passes (rev-vdW-DF2 was 1.0 decades off, too high in 10, and passes). The 43 full layers' densities were 27% off, which misses. On metals the outcome was right for 42 of 43 molecules that react on heating, and 18 of 27 that leave whole, which misses. Another 5 of its slowest cases hadn't ended. No rate was checked for a precursor of Mo, Ru or Hf, on a native oxide, or for any precursor on a layer. Our oxidised TiN ends in a closed, ordered layer, in which each O is bonded to three Ti, with no terminal OH or open Ti. In r²SCAN+rVV10 at 250 °C, eight inhibitors reacted 3 to 26 decades more slowly on it than on our amorphous TiO₂, so a real, disordered oxide on TiN may be far more reactive. The SiO₂ slab isn't in its lowest form. The values here count from the slab as it was prepared, unless they say otherwise.", "definitions": "Energies are electronic ones, in eV, with no zero-point term. A binding energy, a top and a reaction energy count from the surface and the molecule apart, and are negative where they lie lower. A reaction's top is its highest saddle, or what stands in for one, and its products may lie higher still. Its barrier is that top above the whole molecule's bound state, as it's given. No barrier was searched between that state and the gas or a path's start, so the desorption barrier is taken as the binding's size. A reaction's values are those of the site where its path was followed, and its product may lie lower at another. A table of the fastest reaction's rates takes each method's own fastest at each temperature. A star marks what is bound to the surface, and ·H a molecule or ligand that has taken up a hydrogen.", "rates": {"about": "Rates are by transition-state theory, from each named method's energies on r²SCAN+rVV10's structures, with a value for each temperature. The spread is the range of the methods' logarithms. rev-vdW-DF2 and optB88-vdW are close kin, so their agreement shows little. Gases are ideal, with their translation, rigid rotation, symmetry number and spin. Calculated vibrations are r²SCAN+rVV10's harmonic ones, of the whole molecule and of the surface's light atoms that it engages. A small imaginary one counts as real, and any under 50 cm⁻¹ is raised to that. Estimated vibrations come from a rule of ours, which turns a gas's rigid motions into soft vibrations and is fitted to calculated ones, so their prefactors are only typical ones. On 919 calculated states, most of them outside that fit, it misses the free energy's thermal part by 12% on average (about 13-fold in a rate at 280 °C), and by far more with bulky ligands, so it's shifted to match a like calculated state where there is one. Where H₂ meets a precursor's fragment, the estimate for a top or an added product is instead the median of the like calculated ones, which misses those by 7% on average. Every site is taken to cover 0.2 nm², to match the calculated one, to ignore its neighbours and to trap each molecule that strikes it while it's empty. Desorption follows from that by detailed balance. “At once” marks a constant over kT/h, about 10¹³ s⁻¹, where this theory fails and no spread is given. A reaction's rate is how fast an unreacted site is converted for good, if that were its only reaction. A product can fall back until its by-product leaves, or until a further step uses it up, which is assumed to take a second. Only the time that a site spends unreacted is counted, so a rate can exceed that step's. The rate includes the wait for a molecule, so it can't exceed the collisions, and methods that all reach that limit may still differ on the barrier. Tunnelling, other conformers and a weakly bound molecule's free gliding are left out, so the spread isn't the whole error. These are single steps on an ideal face, and not rates of growth.", "celsius": [250, 400, 550], "pressures_Pa": {"co-reactant": 100}}, "surfaces": {"oxidised TiN": {"is": "TiN(111), with a full layer of O in the places of the next N, and H on one O in three", "note": "The full, ordered layer is an idealised ending.", "work_function_eV": {"r²SCAN+rVV10": 3.53}}, "SiO₂": {"is": "amorphous SiO₂ with 4.1 OH per nm²", "note": "This is one patch of 1.5 nm² of one glass, whose sites differ from each other and from other patches'. It has strained small rings, and hollows about 5 Å deep.", "slab's_band_edges_from_the_vacuum_eV": {"r²SCAN+rVV10": {"highest_filled": -8.15, "lowest_empty": -1.93}, "HSE06-D3(BJ)": {"highest_filled": -9.09, "lowest_empty": -1.75}}}}, "precursor_on_the_clean_surfaces": {"oxidised TiN": {"cell": "0.93 nm², 112 atoms before the gas, 3×3 k-points and 570 eV", "doubts": ["Some of these results are doubtful; see the notes after them."], "whole_molecule": {"held_by": "its charge, as an ion, with 3 hydrogen bonds between its F and the face's H", "shortest_distances_Å": {"its F to the face's H": 1.55}, "its_most_stretched_bond": "Mo–F, by 6%", "bader_charge_of_the_bound_molecule_e": -0.69, "binding_energy_eV": {"r²SCAN+rVV10": -1.77, "rev-vdW-DF2": -1.37, "optB88-vdW": -1.57, "spread": "0.40 eV (23%)"}, "vibrations": "calculated", "desorption": {"log10_prefactor_per_second_at_400_C": 16.9, "log10_rate_constant_per_second": {"r²SCAN+rVV10": [0.5, 6.5], "rev-vdW-DF2": [4.4, 7.2, 9.0], "optB88-vdW": [2.5, 5.7, 7.8]}}}, "fastest_reaction_by_r²SCAN+rVV10_at_400_C": {"equation": "O–H* + MoOF₄ → O–MoOF₃* + HF", "sort": "exchange of its F with the face's O–H", "lengths_at_its_top_Å": {"O–H, parting": 1.17, "H–F, forming": 1.17, "Mo–O, forming": 2.21}, "reaction_energy_with_the_by_product_in_the_gas_eV": {"r²SCAN+rVV10": -0.84, "optB88-vdW": -0.63}, "the_same_with_the_product_settled_to_a_lower_form_which_the_rates_do_not_use_eV": {"r²SCAN+rVV10": -0.95, "rev-vdW-DF2": -0.57, "optB88-vdW": -0.73, "spread": "0.38 eV (40%)"}, "desorption_barrier_of_the_by_product_eV": {"r²SCAN+rVV10": 0.56, "rev-vdW-DF2": 0.5, "optB88-vdW": 0.53, "spread": "0.06 eV (11%)"}, "vibrations": "calculated and estimated", "log10_prefactor_per_second_at_400_C": 12.4}, "other_reactions": [{"equation": "O–H* + MoOF₄ → O–MoF₄(OH)*", "r²SCAN+rVV10": {"reaction_energy_eV": -1.47}, "notes_on_the_results": {"doubts": ["At 400 °C its product mostly falls back."]}}], "notes_on_the_results": {"doubts": ["The bound molecule is an ion, with a Bader charge of -0.7 e and no bond to the face. Its periodic images repel it, so a lone one would bind more strongly."]}}, "SiO₂": {"cell": "1.45 nm², 101 atoms before the gas, 1×1 k-points and 570 eV", "whole_molecule": {"held_by": "1 bond between its Mo and the face's O and 1 hydrogen bond between its F and the face's H", "shortest_distances_Å": {"its Mo to the face's O": 2.35, "its F to the face's H": 1.87}, "its_most_stretched_bond": "Mo–F, by 3%", "bader_charge_of_the_bound_molecule_e": -0.07, "binding_energy_eV": {"r²SCAN+rVV10": -1.06, "rev-vdW-DF2": -0.86, "optB88-vdW": -0.98, "HSE06-D3(BJ)": -0.99, "ωB97M-V": -1.02, "spread": "0.20 eV (19%)"}, "vibrations": "calculated", "desorption": {"log10_prefactor_per_second_at_400_C": 17.1, "log10_rate_constant_per_second": {"r²SCAN+rVV10": [8.1, 10.2, 11.4], "rev-vdW-DF2": [10.1, 11.7, 12.7], "optB88-vdW": [8.9, 10.7, 11.9], "HSE06-D3(BJ)": [8.8, 10.7, 11.8], "ωB97M-V": [8.5, 10.4, 11.6], "spread": [2.0, 1.5, 1.3]}}}, "fastest_reaction_by_r²SCAN+rVV10_at_400_C": {"equation": "O–H* + MoOF₄ → O–MoOF₃* + HF", "sort": "exchange of its F with the face's O–H", "lengths_at_its_top_Å": {"O–H, parting": 1.03, "H–F, forming": 1.41, "Mo–O, forming": 2.06}, "reaction_energy_with_the_by_product_in_the_gas_eV": {"r²SCAN+rVV10": -0.51, "rev-vdW-DF2": -0.34, "optB88-vdW": -0.46, "HSE06-D3(BJ)": -0.55, "ωB97M-V": -0.55, "spread": "0.21 eV (41%)"}, "desorption_barrier_of_the_by_product_eV": {"r²SCAN+rVV10": 0.29, "rev-vdW-DF2": 0.25, "optB88-vdW": 0.25, "HSE06-D3(BJ)": 0.2, "ωB97M-V": 0.18, "spread": "0.11 eV (38%)"}, "vibrations": "calculated", "log10_prefactor_per_second_at_400_C": 12.5}, "other_reactions": [{"equation": "O–H* + MoOF₄ → O–MoF₄(OH)*", "r²SCAN+rVV10": {"reaction_energy_eV": -0.4}, "notes_on_the_results": {"doubts": ["At 400 °C its product mostly falls back."]}}, {"equation": "MoOF₄ → MoOF₃* + F*, opening one of the face's Si–O bonds", "r²SCAN+rVV10": {"reaction_energy_eV": -1.48}, "notes_on_the_results": {"doubts": ["At 400 °C its product mostly falls back."]}}]}}, "co_reactant_on_the_clean_surface": {"oxidised TiN": {"cell": "0.93 nm², 112 atoms before the gas, 3×3 k-points and 540 eV", "whole_molecule": {"held_by": "no bond or hydrogen bond, going by distances", "shortest_distances_Å": {"its H to the face's H": 2.23}, "bader_charge_of_the_bound_molecule_e": 0.0, "binding_energy_eV": {"r²SCAN+rVV10": -0.08, "rev-vdW-DF2": -0.08, "optB88-vdW": -0.1, "spread": "0.02 eV"}, "vibrations": "calculated", "desorption": {"log10_prefactor_per_second_at_400_C": 12.5, "log10_rate_constant_per_second": {"r²SCAN+rVV10": [12.8, 12.8, 12.7], "rev-vdW-DF2": [12.8, 12.8, 12.7], "optB88-vdW": [12.6, 12.6, 12.6], "spread": [0.2, 0.2, 0.1]}}}, "fastest_reaction_by_r²SCAN+rVV10_at_400_C": {"equation": "OH* + H₂ → H* + H₂O", "sort": "condensation of its H–H with the face's O–H group", "lengths_at_its_top_Å": {"H–H, parting": 1.14, "H–O, forming": 1.04, "Ti–H, forming": 1.76}, "barrier_eV": {"r²SCAN+rVV10": 2.64, "rev-vdW-DF2": 2.62, "optB88-vdW": 2.71, "spread": "0.09 eV (3%)"}, "top_eV": {"r²SCAN+rVV10": 2.56, "rev-vdW-DF2": 2.54, "optB88-vdW": 2.6, "spread": "0.06 eV (2%)"}, "reaction_energy_with_the_by_product_in_the_gas_eV": {"r²SCAN+rVV10": 1.66, "rev-vdW-DF2": 1.53, "optB88-vdW": 1.62, "spread": "0.13 eV (8%)"}, "desorption_barrier_of_the_by_product_eV": {"r²SCAN+rVV10": 0.65, "optB88-vdW": 0.62}, "vibrations": "calculated", "log10_prefactor_per_second_at_400_C": 10.4}, "log10_rate_of_the_fastest_reaction_per_site_per_second": {"r²SCAN+rVV10": [-21.6, -16.0, -12.4], "rev-vdW-DF2": [-21.4, -15.8, -12.2], "optB88-vdW": [-22.0, -16.3, -12.6], "spread": [0.6, 0.5, 0.4]}, "other_reactions": [{"equation": "H₂ → H* + H*", "r²SCAN+rVV10": {"top_eV": 2.7, "reaction_energy_eV": 1.2}, "notes_on_the_results": {"doubts": ["At 400 °C its product mostly falls back."]}}]}}, "co_reactant_on_what_the_precursor_leaves_at_250_C": {"oxidised TiN": {"cell": "0.93 nm², 116 atoms before the gas, 3×3 k-points and 570 eV", "whole_molecule": {"held_by": "no bond or hydrogen bond, going by distances", "shortest_distances_Å": {"its H to the face's H": 2.04}, "bader_charge_of_the_bound_molecule_e": 0.01, "binding_energy_eV": {"r²SCAN+rVV10": -0.1, "rev-vdW-DF2": -0.11, "optB88-vdW": -0.13, "spread": "0.03 eV (30%)"}, "vibrations": "calculated", "desorption": {"log10_prefactor_per_second_at_400_C": 12.2, "log10_rate_constant_per_second": {"r²SCAN+rVV10": [12.3, 12.3, 12.3], "rev-vdW-DF2": [12.3, 12.3, 12.3], "optB88-vdW": [12.1, 12.1, 12.1], "spread": [0.2, 0.2, 0.2]}}}, "fastest_reaction_by_r²SCAN+rVV10_at_400_C": {"equation": "MoOF₃* + H₂ → MoHOF₂* + HF", "sort": "transfer of its hydrogen to the fragment's F", "lengths_at_its_top_Å": {"H–H, parting": 0.99, "H–F, forming": 1.21, "Mo–H, forming": 1.87}, "barrier_eV": {"r²SCAN+rVV10": 1.24, "rev-vdW-DF2": 1.29, "optB88-vdW": 1.34, "spread": "0.10 eV (8%)"}, "top_eV": {"r²SCAN+rVV10": 1.14, "rev-vdW-DF2": 1.18, "optB88-vdW": 1.21, "spread": "0.07 eV (6%)"}, "reaction_energy_with_the_by_product_in_the_gas_eV": {"r²SCAN+rVV10": 1.16, "rev-vdW-DF2": 1.12, "optB88-vdW": 1.18, "spread": "0.06 eV (5%)"}, "desorption_barrier_of_the_by_product_eV": {"r²SCAN+rVV10": 0.31, "rev-vdW-DF2": 0.22, "optB88-vdW": 0.26, "spread": "0.09 eV (29%)"}, "vibrations": "calculated", "log10_prefactor_per_second_at_400_C": 9.9}, "log10_rate_of_the_fastest_reaction_per_site_per_second": {"r²SCAN+rVV10": [-7.7, -5.2, -3.6], "rev-vdW-DF2": [-8.2, -5.5, -3.8], "optB88-vdW": [-8.4, -5.7, -4.0], "spread": [0.7, 0.5, 0.4]}, "other_reactions": [{"equation": "MoOF₃* + H₂ → MoHF₃(OH)*", "r²SCAN+rVV10": {"top_eV": 1.57, "reaction_energy_eV": 0.7}, "notes_on_the_results": {"doubts": ["At 400 °C its product mostly falls back."]}}]}, "SiO₂": {"cell": "1.45 nm², 105 atoms before the gas, 1×1 k-points and 570 eV", "whole_molecule": {"held_by": "no bond or hydrogen bond, going by distances", "shortest_distances_Å": {"its H to the face's Si": 3.41}, "bader_charge_of_the_bound_molecule_e": 0.0, "binding_energy_eV": {"r²SCAN+rVV10": -0.09, "rev-vdW-DF2": -0.11, "optB88-vdW": -0.15, "HSE06-D3(BJ)": -0.12, "ωB97M-V": -0.11, "spread": "0.06 eV"}, "vibrations": "calculated", "desorption": {"log10_prefactor_per_second_at_400_C": 12.0, "log10_rate_constant_per_second": {"r²SCAN+rVV10": [12.2, 12.2, 12.1], "rev-vdW-DF2": [12.1, 12.1, 12.0], "optB88-vdW": [11.6, 11.7, 11.8], "HSE06-D3(BJ)": [11.9, 12.0, 12.0], "ωB97M-V": [12.0, 12.1, 12.0], "spread": [0.6, 0.3]}}}, "fastest_reaction_by_r²SCAN+rVV10_at_400_C": {"equation": "MoOF₃* + H₂ → MoHOF₂* + HF", "sort": "transfer of its hydrogen to the fragment's F", "lengths_at_its_top_Å": {"H–H, parting": 0.94, "H–F, forming": 1.21, "Mo–H, forming": 1.88}, "barrier_eV": {"r²SCAN+rVV10": 1.71, "rev-vdW-DF2": 1.74, "optB88-vdW": 1.83, "HSE06-D3(BJ)": 1.79, "ωB97M-V": 1.84, "spread": "0.13 eV (8%)"}, "top_eV": {"r²SCAN+rVV10": 1.61, "rev-vdW-DF2": 1.63, "optB88-vdW": 1.68, "HSE06-D3(BJ)": 1.67, "ωB97M-V": 1.73, "spread": "0.12 eV (7%)"}, "reaction_energy_with_the_by_product_in_the_gas_eV": {"r²SCAN+rVV10": 1.4, "rev-vdW-DF2": 1.32, "optB88-vdW": 1.38, "HSE06-D3(BJ)": 1.09, "ωB97M-V": 1.11, "spread": "0.31 eV (22%)"}, "desorption_barrier_of_the_by_product_eV": {"r²SCAN+rVV10": 0.21, "rev-vdW-DF2": 0.08, "optB88-vdW": 0.09, "HSE06-D3(BJ)": 0.02, "ωB97M-V": 0.12, "spread": "0.19 eV (90%)"}, "vibrations": "calculated", "log10_prefactor_per_second_at_400_C": 9.5}, "log10_rate_of_the_fastest_reaction_per_site_per_second": {"r²SCAN+rVV10": [-12.6, -9.1, -6.8], "rev-vdW-DF2": [-12.8, -9.2, -6.9], "optB88-vdW": [-13.3, -9.6, -7.2], "HSE06-D3(BJ)": [-13.2, -9.5, -7.2], "ωB97M-V": [-13.8, -9.9, -7.5], "spread": [1.2, 0.8, 0.7]}, "other_reactions": [{"equation": "MoOF₃* + H₂ → MoHF₃(OH)*", "r²SCAN+rVV10": {"top_eV": 2.19, "reaction_energy_eV": 1.19}, "notes_on_the_results": {"doubts": ["At 400 °C its product mostly falls back."]}}]}}, "comparison": {"about": "These are calculated steps on ideal slabs, and no forecast of whether or where a film grows, even where the methods agree. A rule that we built on such steps called 22 of 50 published cases of selective deposition rightly (44%), where always saying “no selectivity” gets 25. What follows comes from the same states as the rates above. The precursor's uptake is how often an empty site gains it for at least a second. Where the bound molecule stays that long, every collision is assumed to count, less any that a calculated saddle before that state turns back. Otherwise it's the collisions times the chance of its likeliest reaction that leaves its central atom there. It has a range where a product can fall back or carry that atom off, or where the whole molecule, if it ignored its neighbours, would fill most sites but leaves within a second, as the further step that uses that state up takes a second or no time. Where r²SCAN+rVV10 has a by-product leave within that second, its calculated exit is the further step, and gives no range.", "log10_of_the_precursor's_uptake_on_oxidised TiN_over_that_on_SiO₂": {"r²SCAN+rVV10": [0.0], "rev-vdW-DF2": [0.7, 1.5, 2.0], "optB88-vdW": [0.1, 0.8, 1.4]}, "at_400_C": "By r²SCAN+rVV10, on oxidised TiN the precursor is taken up by reacting (O–H* + MoOF₄ → O–MoOF₃* + HF), at about 10^4 s⁻¹. On SiO₂ the precursor is taken up by reacting (O–H* + MoOF₄ → O–MoOF₃* + HF), at about 10^4 s⁻¹. Its calculated uptake is within tenfold on the two by r²SCAN+rVV10 and optB88-vdW, but at least tenfold faster on oxidised TiN by rev-vdW-DF2. It's over 1 s⁻¹ on both by all 3 methods."}, "run_times": {"about": "Measured hours of all the calculations that this pair draws on, most of which other records share. A card is a GPU.", "programs": ["dft", "dft", "PET-MAD-S 1.6.0", "simple-dftd3 1.7"], "r²SCAN+rVV10": {"core_hours": 1005.63}, "rev-vdW-DF2": {"core_hours": 77.08}, "optB88-vdW": {"core_hours": 79.86}, "HSE06-D3(BJ)": {"core_hours": 3.21, "card_hours": 0.07}, "ωB97M-V": {"core_hours": 12.84, "card_hours": 0.14}, "searches, and other runs": {"core_hours": 255.91, "card_hours": 0.14}}}